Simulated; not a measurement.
{"what": "Modifying a surface, as before an etch: added F, on Mo(110), with half a layer of O in threefold hollows (2×1)", "coverage": "4 F atoms in the cell, which is 3.6 per nm², or 1/4 for each (1×1) cell of the unreconstructed face", "series": "The coverage changes, through 4, 8, 12, 16 and 24 in the cell.", "method": "Plane-wave PAW DFT in our DFT code, with a smooth cutoff centred on 570 eV, a Γ-centred 3×3 mesh, a dipole correction, and Gaussian smearing of 0.2 eV, extrapolated to zero. Slabs and gases were relaxed in r²SCAN+rVV10. RPBE and rev-vdW-DF2 are single points on the r²SCAN+rVV10 structures and lattice, and of those only rev-vdW-DF2 has dispersion. The cell keeps the untreated lattice, so a modified layer can be strained. Energies have no zero-point, thermal or spin–orbit terms, and none is a barrier. Each slab's energy had a search for lower electronic states, spin-polarised ones included. Each gas is the lowest of a few shapes, in each functional's own lowest spin, which needn't be the measured ground state.", "starting_surface": "Mo₆₄O₈, over 111.8 Å². The slab was cut from the bulk crystal, with 4 atomic layers. The lowest 2 are held at the bulk's places. The pattern of O is borrowed from W(110).", "search": "Basin hopping with short anneals, on the learned potentials PET-MAD-XS and PET-MAD-S (1.6), which have no spin, tried 7,495 structures, with the added atoms on the surface, in its bonds and beneath it. From the lowest, 200 more were tried on another learned potential. The lowest structures with other added elements were also tried here, first on a learned potential. The surface's own atoms could move, but none was added or lost. A structure didn't count if a molecule had come off, if two like added atoms had bonded, if one lay among the held atoms, or if it stood over 6 Å above the starting top. DFT calculated 20 of them and relaxed 6, with PET-MAD-S choosing the optimiser's steps. DFT ranked them without spin, apart from the few that had a search for lower states, and then tried 7 of the others again with spin. The lowest in this cell needn't be the real surface's form, nor one that it can reach.", "known_errors": "This kind's check against measurements passed for structures, and missed for energies and levels. In r²SCAN+rVV10, 25 bond lengths of adatoms on metals, Si and Ge were off by a mean 1.3% (0.03 Å), and the commonest site was right in all 30 layers, though for I on Ni(100) the lowest structure was a rebuilt one, and not the measured overlayer. It overbound H, O, Cl and I on metals by a mean 12% of the bond to the free atom (0.41 eV in 14 cases, against a mark of 8%), and by 28% in the four with a halogen. On those 14, rev-vdW-DF2 erred by 12% and RPBE by 5%. They take the lowest calculated coverage, which can be below the measured one. In r²SCAN+rVV10, eight changes of a work function, ionisation energy or electron affinity were off by a mean 38% (0.51 eV, against a mark of 25%), and 11 of 12 measured signs were right. The largest error was 87% (2.6 eV), for O on diamond, where the search found a rebuilt layer that the real surface needn't have. Against nine measured enthalpies of reactions among main-group gases, the bare electronic energies were off by a mean 2% (0.16 eV) in r²SCAN+rVV10, 8% in RPBE, 5% in rev-vdW-DF2 and 2% in HSE06. Against four of tungsten's fluorides, which also lack spin–orbit coupling, r²SCAN+rVV10 overbound by a mean 7% (0.9 eV). Removal energies haven't been checked against measurements, and aren't etch rates. They can jump by several eV between coverages, with how well the hole heals. Of about 1,600 whose remaining atoms another calculation also reached, a fifth were over 10% lower with the rest in its lowest known form. RPBE's removal energies can be far below the others'. In one test each on Si, TiN and HfO₂, relaxing the slabs in RPBE at its own volume raised them by 1, 5 and 19% (up to 0.65 eV), which closed under a fifth of that difference. A second search, twice as hard and from another seed, ended over 0.05 eV a cell above or below the first in 3 of 78 plain overlayers, and in 33 of 76 rebuilt layers. Those 33 differed by a median 3% of the mean reaction energy (0.04 eV), and four by over 10%. On the same structures and one k-point, VASP differed from our DFT code by a mean 0.7% in both 173 reaction energies (0.01 eV) and 100 removal energies (0.03 eV).", "lowest_structure_in_r²SCAN+rVV10": "The added atoms lie on the surface, and break none of its back bonds.", "reaction_energies_eV (negative is downhill)": [{"reaction": "1/2 F₂(g) → F(surface)", "mean_from_the_starting_surface": {"r²SCAN+rVV10": -4.1, "RPBE": -3.35, "rev-vdW-DF2": -3.79}, "methods_on_its_sign": "they agree"}, {"reaction": "F(g) → F(surface)", "mean_from_the_starting_surface": {"r²SCAN+rVV10": -4.96, "RPBE": -4.33, "rev-vdW-DF2": -4.97}, "methods_on_its_sign": "they agree"}, {"reaction": "HF(g) → F(surface) + 1/2 H₂(g)", "mean_from_the_starting_surface": {"r²SCAN+rVV10": -1.28, "RPBE": -0.65, "rev-vdW-DF2": -1.08}, "methods_on_its_sign": "they agree"}], "taking_off_an_atom": {"about": "The energy to take one atom of the surface into the gas, alone or with ligands from within 5 Å. PET-MAD-S ranked up to 12 unlike atoms that have enough within that reach, mostly with only their own and the nearest others, and DFT relaxed what the easiest of those left behind. That had no further search, so each value is an upper bound on its reaction's energy in this cell. A lone atom was taken from a modified site. Bonds and moves are net changes, since a like atom can drop into the hole. Only these products were tried.", "from_this_surface": [{"leaves_as": "Mo(g)", "its_unpaired_electrons_in_r²SCAN+rVV10": 6, "energy_eV": {"r²SCAN+rVV10": 7.72, "RPBE": 6.9, "rev-vdW-DF2": 8.34}, "methods_on_the_sign": "they agree", "bonds_cut": {"Mo–Mo": 6, "Mo–O": 1, "Mo–F": 1}, "atoms_tried": 3, "largest_move_of_the_rest_Å": 0.41}, {"leaves_as": "MoO₂F₂(g)", "its_unpaired_electrons_in_r²SCAN+rVV10": 0, "energy_eV": {"r²SCAN+rVV10": 7.73, "RPBE": 4.52, "rev-vdW-DF2": 6.73}, "methods_on_the_sign": "they agree", "bonds_cut": {"Mo–Mo": 6, "Mo–O": 5, "Mo–F": 5}, "its_ligands": "It had 2 of its 4 ligands, and took 2 from other atoms.", "atoms_tried": 4, "largest_move_of_the_rest_Å": 0.2}, {"leaves_as": "MoOF₄(g)", "its_unpaired_electrons_in_r²SCAN+rVV10": 0, "energy_eV": {"r²SCAN+rVV10": 7.7, "RPBE": 4.18, "rev-vdW-DF2": 6.58}, "methods_on_the_sign": "they agree", "bonds_cut": {"Mo–F": 12, "Mo–Mo": 6, "Mo–O": 3}, "its_ligands": "It had 1 of its 5 ligands, and took 4 from other atoms.", "atoms_tried": 1, "largest_move_of_the_rest_Å": 1.31}], "from_the_starting_surface": [{"leaves_as": "Mo(g)", "its_unpaired_electrons_in_r²SCAN+rVV10": 6, "energy_eV": {"r²SCAN+rVV10": 7.58, "RPBE": 6.87, "rev-vdW-DF2": 8.26}, "methods_on_the_sign": "they agree", "bonds_cut": {"Mo–Mo": 6, "Mo–O": 1}, "atoms_tried": 2, "largest_move_of_the_rest_Å": 0.36}]}, "the_modified_layer": {"about": "All in r²SCAN+rVV10, as means over each group. For the surface's own atoms, two numbers are the values before and after the modification. Bonds are judged by distance. A back bond joins two of the starting surface's atoms, other than H and terminal groups, and counts as broken once it's 25% longer or another atom has gone into it. ICOHP (more negative for a stronger covalent bond, and not a bond energy) and the bond order ICOBI come from our DFT code's own, still provisional projection, and compare only between bonds of the same elements. Bader's charges are left out where their basins are in doubt. Löwdin's depend on the projection, and show only trends.", "added_atoms": [{"atoms": "4 F, bonded to 3 Mo", "height_over_those_Å": 1.44, "Bader_charge_e": -0.71, "Löwdin_charge_e": -0.48, "F–Mo": {"length_Å": 2.23, "range_Å": [2.1, 2.29], "ICOHP_eV": -1.84, "ICOBI": 0.2}}], "lowest_and_highest_added_atom_over_the_starting_top_Å": [0.3, 0.3], "mean_distance_to_the_nearest_like_added_atom_Å": {"F": 5.21}, "the_surface's_atoms": [{"atoms": "12 Mo, bonded to 1 F of the added atoms", "rise_Å": 0.01, "Bader_charge_e": [0.45, 0.66], "change_of_Löwdin_charge_e": 0.16, "back_bonds_an_atom": {"before": 7.3, "kept": 7.3}, "kept_back_bonds": {"to": "Mo, O", "length_Å": [2.593, 2.598], "ICOHP_eV": [-2.37, -2.3], "ICOBI": [0.535, 0.519]}}], "broken_back_bonds_in_the_cell": 0}, "levels_eV": {"work_function_before_and_after": {"r²SCAN+rVV10": [5.17, 5.74], "RPBE": [4.89, 5.41], "rev-vdW-DF2": [5.33, 5.84]}, "its_change": {"r²SCAN+rVV10": 0.56, "RPBE": 0.52, "rev-vdW-DF2": 0.51}}, "other_structures": {"others_that_r²SCAN+rVV10_relaxed_to_within_0.01_to_0.2_eV_a_cell": 3, "some_with_other_sites_or_bonds (which needn't be the next lowest)": [{"r²SCAN+rVV10_energy_above_this_one_eV_a_cell": 0.18, "added_atoms": "4 F bonded to 3 Mo. Broken bonds of the surface's own: 2. New ones: 2."}, {"r²SCAN+rVV10_energy_above_this_one_eV_a_cell": 0.2, "added_atoms": "4 F bonded to 3 Mo. Broken bonds of the surface's own: 2. New ones: 4."}]}, "structure": {"about": "Relaxed in r²SCAN+rVV10, in Cartesian Å, and without its 32 deepest atoms.", "cell": [[10.891, 0.0, 0.0], [-3.63, 10.268, 0.0], [0.0, 0.0, 27.0]], "added": ["F 8.72 3.54 10.11", "F 6.90 8.67 10.11", "F 2.36 6.11 10.11", "F 4.18 0.97 10.11"], "others": ["O 4.07 8.66 9.82", "O -0.47 6.10 9.82", "O 5.89 3.53 9.82", "O 1.35 0.96 9.82", "O 6.78 0.92 9.81", "O 0.43 3.49 9.81", "O 4.96 6.05 9.81", "O -1.39 8.62 9.81", "Mo 10.74 0.18 8.67", "Mo 2.58 7.88 8.67", "Mo 8.93 5.31 8.67", "Mo 4.39 2.74 8.67", "Mo -0.94 10.26 8.67", "Mo 5.41 7.69 8.67", "Mo 0.88 5.12 8.67", "Mo 7.23 2.56 8.67", "Mo 3.55 5.15 8.66", "Mo 8.09 7.71 8.66", "Mo 5.36 0.01 8.66", "Mo 9.90 2.58 8.66", "Mo 6.31 5.15 8.65", "Mo 8.13 0.02 8.65", "Mo 1.77 2.58 8.65", "Mo -0.04 7.72 8.65", "Mo -0.02 3.86 6.49", "Mo 4.51 6.43 6.49", "Mo 6.33 1.29 6.49", "Mo -1.84 8.99 6.49", "Mo 0.89 1.30 6.47", "Mo 5.43 3.87 6.47", "Mo -0.93 6.44 6.47", "Mo 3.61 9.00 6.47", "Mo 1.81 6.44 6.46", "Mo 3.62 1.30 6.46", "Mo 6.35 9.00 6.46", "Mo 8.16 3.87 6.46", "Mo 7.24 6.43 6.42", "Mo 0.89 9.00 6.42", "Mo 9.05 1.30 6.42", "Mo 2.70 3.87 6.42"]}, "run_times": ["r²SCAN+rVV10 relaxation of the starting surface in our DFT code, with other functionals' single points (72 atoms): 2,544 s on 16 vCPUs (Intel Xeon).", "r²SCAN+rVV10 relaxations of a gas in our DFT code, with other functionals' single points, 7 runs (1 to 6 atoms): 29 to 1,851 s each on 8 vCPUs (AMD EPYC, Intel Xeon).", "relaxations with the treatment undone, on the learned potential PET-MAD-S (1.6): 20 s on 32 vCPUs (AMD EPYC 9755).", "r²SCAN+rVV10 relaxations of the surfaces that products leave behind, in our DFT code, with other functionals' single points, 2 runs (71 to 75 atoms): 2,763 to 3,955 s each on 32 vCPUs (AMD EPYC, Intel Xeon).", "basin hopping on the learned potentials PET-MAD-XS and PET-MAD-S (1.6), 2 runs (76 atoms): 385 to 493 s each on 16 vCPUs (AMD EPYC).", "random changes to structures, with no calculation: 6 s on 4 vCPUs (Intel Xeon).", "relaxations with a learned potential, and not DFT, 2 runs (76 atoms): 1 to 15 s each on one shared H100.", "r²SCAN+rVV10 relaxations of a coverage's candidates in our DFT code, with other functionals' single points, 2 runs (76 atoms): 2,266 to 3,386 s each on 32 vCPUs (AMD EPYC, Intel Xeon)."]}